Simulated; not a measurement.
{"formula": "Ba3AlS4Cl", "space_group": "Pnma", "property": "effective masses", "method": {"name": "r²SCAN+rVV10 without spin–orbit coupling or phonons, as the bare bands' conductivity masses, averaged over each edge's carriers at 300 K", "program": "The DFT code and BoltzTraP2 26.3.1", "known_error": "In our tests against HSE06 with spin–orbit coupling, r²SCAN's mean masses were 8% off for the electrons of 12 semiconductors and 13% off for the holes of nine, which were mostly too light."}, "notes": ["A carrier's mass is the harmonic mean over directions.", "The distance to the next band is the least at one k-point, among the states within 0.1 eV of the edge.", "Spin–orbit coupling splits a degenerate valence top, and can make the holes' density-of-states mass lighter.", "Coordinates of k are in the reciprocal axes of the conventional cell.", "The remaining notes are on the crystal's structure and ground state.", "The gap in r²SCAN+rVV10 is typically 20 to 30% too narrow, by our tests."], "structure": {"cell": {"a": 12.223, "b": 9.564, "c": 8.426}, "sites": [["Ba", "4c", 0.0207, 0.25, 0.0888], ["Ba", "8d", 0.1677, 0.0209, 0.5865], ["Al", "4c", 0.3945, 0.25, 0.8112], ["S", "4c", 0.2151, 0.25, 0.8644], ["S", "4c", 0.4925, 0.25, 0.0349], ["S", "8d", 0.0723, 0.5503, 0.1884], ["Cl", "4c", 0.2687, 0.25, 0.3318]], "relaxed_in": "r²SCAN+rVV10", "starting_structure": "a measured one from the Crystallography Open Database"}, "values": {"electron_mass_mₑ": 0.89, "electron_masses_by_direction_mₑ": {"along c": 0.79, "along a": 0.93, "along b": 0.97}, "electron_density_of_states_mass_mₑ": 0.85, "effective_density_of_conduction_states_at_300_K_per_cm3": 2e+19, "conduction_bottom_at": "Γ", "distance_to_the_next_conduction_band_eV": 0.14, "hole_mass_mₑ": 1.6, "hole_masses_by_direction_mₑ": {"along b": 0.91, "along c": 1.6, "along a": 5.7}, "hole_density_of_states_mass_mₑ": 3.4, "effective_density_of_valence_states_at_300_K_per_cm3": 1.6e+20, "valence_top_at": "zone-boundary point k = (0.5, 0, 0.5)", "distance_to_the_next_valence_band_eV": 0.0}, "ground_state": {"method": "r²SCAN+rVV10", "program": "dft", "energy_above_hull_meV_per_atom": 0, "magnetic_order": "none"}, "notes_on_the_results": {"notes": ["Two bands meet at the valence top."]}, "run_times": {"this_property": ["r²SCAN+rVV10 single point with band energies, 7 runs (36 atoms, 12 k-points): from 15 s (bands at 1 k-point) to 2.2 min (bands at 320 k-points) on 16 vCPUs (AMD EPYC), summing to 8.8 min.", "BoltzTraP2, band interpolation and Boltzmann transport (36 atoms, 13 bands, 401 irreducible k-points): 8 s on 4 vCPUs (AMD EPYC).", "Together these used 2.4 vCPU-hours."]}}